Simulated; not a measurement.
{"formula": "Hg2ReBr8", "space_group": "C2/m", "property": "refractive index and optical absorption", "method": {"name": "r²SCAN+rVV10 by independent particles, moved to HSE06's gap, without excitons, local fields, phonons or spin–orbit coupling", "program": "dft", "known_error": "We have no test on magnets, and in our tests on 54 other crystals with direct gaps over 1.2 eV, it missed the refractive index measured below the gap by 3% on average."}, "notes": ["Spin–orbit coupling, which is left out, may change the gap and this spectrum.", "The onsets share the error of HSE06's gap. In our one test on a magnet of a 4d or 5d metal HSE06's gap was about 2 eV wider than the measured one, and in 44 magnetic insulators of 3d metals it missed by 0.7 eV on average.", "The remaining notes are on the crystal's structure and ground state.", "Without a U, the gap in r²SCAN+rVV10 of a compound with moments on an open d shell can be several times too narrow.", "With spin–orbit coupling a gap in r²SCAN+rVV10 is usually too narrow, so it needn't be nearer the real one than the gap without.", "The magnetic orders were compared without spin–orbit coupling, which is strong on Re, and can change which is lowest.", "r²SCAN+rVV10 can choose the wrong magnetic order, or give one to a crystal that really has none."], "values": {"refractive_index_at_long_wavelengths": 2.26, "electronic_permittivity": 5.09, "refractive_index_at_589_nm": 2.51, "refractive_index_at_589_nm_by_polarisation": {"nearly perpendicular to the bc plane": 2.42, "along b": 2.46, "at 4° from c": 2.65}, "birefringence_at_long_wavelengths": 0.14, "birefringence_at_589_nm": 0.233, "abbe_number": null, "onset_of_direct_absorption_at_1_per_μm_eV": 2.24, "onset_above_band_gap_eV": 0.05, "onset_of_direct_absorption_at_10_per_μm_eV": 2.6, "direct_absorption_at_589_nm_per_μm": 0, "efficiency_of_an_ideal_solar_cell_0.5_μm_thick_by_direct_absorption_percent": 15.3}, "structure": {"cell": {"a": 12.348, "b": 8.117, "c": 6.693, "beta": 89.55}, "sites": [["Hg", "4h", 0, 0.2815, 0.5], ["Re", "2a", 0, 0, 0], ["Br", "4i", 0.1212, 0, 0.6966], ["Br", "4i", 0.359, 0, 0.3457], ["Br", "8j", 0.1177, 0.2192, 0.1503]], "relaxed_in": "r²SCAN+rVV10", "starting_structure": "a calculated one from the Alexandria database"}, "ground_state": {"method": "r²SCAN+rVV10", "program": "dft", "energy_above_hull_meV_per_atom": 16, "magnetic_order": "antiferromagnetic"}, "notes_on_the_results": {"notes": ["Every transition is moved up by 0.93 eV, which makes the least direct gap 2.24 eV, as in HSE06. The band gap in HSE06 is 2.19 eV, and without phonons nothing is absorbed between the two.", "The transition across r²SCAN+rVV10's least direct gap is weak: its Kane energy 2|p|²/m is 0.07 eV, as a mean over polarisations. No transition at that point up to 3.0 eV higher has a mean Kane energy of 1 eV.", "The polarisations' onsets lie close together: their spread, from where one reaches 1 per μm to where all do, is 0.05 eV.", "Up to 9 eV, the mean ε₂, smoothed by 0.1 eV, has 6 peaks, of which the lowest in energy and the most prominent are 3.1 at 3.1 eV, 4.6 at 4.2 eV, 5.1 at 5.6 eV and 4.3 at 7.6 eV.", "The mean index rises by 0.4606 from 656 to 486 nm, for an Abbe number of 3.3, which doesn't count, since the crystal absorbs at or near those wavelengths.", "The mean indices, the absorption, its onsets and the efficiency are from n and k averaged over the three principal polarisations, whose permittivities are the eigenvalues of the complex tensor. The electronic permittivity is the mean of those eigenvalues in the static limit, and so needn't be the mean index squared.", "Sunlight (AM1.5G) offers 10.8 mA/cm² above the band gap of 2.19 eV, of which a film 500 nm thick on a mirror, with no reflection at its front, absorbs 8.8. With only the radiative loss of a perfect absorber with that gap, a film's efficiency would be 15.3%.", "In a magnet one shift for all transitions is crude, and those within an ion's own shell, which colour many such crystals, are missing. Local fields would lower the index and the absorption most for light polarised perpendicular to its layers. In our tests on four layered semiconductors, that index less the one within the layers was 0.2 to 0.6 too high, so a large birefringence may be half the real one, and a small one many times too small or of the wrong sign. If p, d or f levels of Hg and Re form a band edge, spin–orbit coupling mixes them, which can brighten a weak or forbidden transition, though not one that parity forbids."]}, "run_times": {"this_property": ["HSE06 single point with band energies (22 atoms, 12 k-points, bands at 8 k-points, spin-polarised): 3.3 min on 32 vCPUs (Intel Xeon).", "PBEsol+U single point (22 atoms, 8 k-points, spin-polarised): 19 s on 4 vCPUs (Intel Xeon).", "PBEsol+U single point (22 atoms, 8 k-points, spin-polarised): 26 s on 16 vCPUs (Intel Xeon).", "HSE06 single point with band energies, 2 runs (22 atoms, 12 k-points, bands at 8 k-points, spin-polarised): 11 to 15 min each on 32 vCPUs (Intel Xeon).", "PBEsol+U search for the lowest filling of the orbitals (22 atoms, 8 k-points, spin-polarised, light settings): 16 s on 4 vCPUs (Intel Xeon).", "r²SCAN+rVV10 single point with independent-particle optics, 2 runs (22 atoms, 80 k-points, spin-polarised): 4.4 min (1 k-point for the optics, 45 empty bands) and 52 min (127 empty bands, k·p interpolation between the k-points) on 16 vCPUs (Intel Xeon).", "Together these used 31 vCPU-hours."]}}